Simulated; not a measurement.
{"formula": "TlAsTe2", "space_group": "R3m", "property": "orbital make-up of the electronic states", "method": {"name": "r²SCAN+rVV10, with Löwdin's projections of the states", "program": "our DFT code", "known_error": "In our tests on 61 crystals, our DFT code and VASP agreed within 0.05 eV on a centre and 1 point on a share nine times in ten, but another choice of orbitals often changes a share by 10 to 60% of itself, and typically moves a centre by 0.1 eV, or by 0.3 for an early metal's d and 0.7 for a metal's p."}, "notes": ["Our DFT code projects the states on free atoms' orbitals, made orthogonal by Löwdin's method, and our own script averages over energy, so counts and shares are approximate.", "A shell's centre is the mean energy of the middle 80% of its filled states, over all its element's atoms, and its marks are the means around their 10% and 90% points. Its count includes its share of the bonds, so a formally empty shell has one too.", "Energies are from the valence-band top, and states are counted down to −17 eV. A shell may have gaps between its marks, so its centre is a mean and needn't be a level. Weight in a distant band can pull a mark far out, and the centre too.", "The shares of the highest filled and the lowest empty state are means over any states that are degenerate with them. Those within 0.3 eV can differ, since a flatter band nearby can outweigh that state.", "The rest of the states lies in shells that aren't named, such as most elements' outer s, or in no orbital, as between the atoms.", "These states are calculated without spin–orbit coupling, which would split Te 5p and Tl 6p, and could mix or swap the make-up of the band edges.", "The remaining notes are on the crystal's structure and ground state.", "With spin–orbit coupling a gap in r²SCAN+rVV10 is usually too narrow, so it needn't be nearer the real one than the gap without."], "caution": "The crystal's structure or ground state is in some doubt; see the notes after the results.", "structure": {"cell": {"a": 4.17, "c": 24.237}, "sites": [["Tl", "3a", 0, 0, 0], ["As", "3a", 0, 0, 0.1698], ["Te", "3a", 0, 0, 0.5715], ["Te", "3a", 0, 0, 0.7708]], "relaxed_in": "r²SCAN+rVV10", "starting_structure": "a calculated one from the Alexandria database"}, "values": {"filled_shells": {"Tl 6s": {"electrons_per_atom": 1.9, "centre_eV": -5.3, "lower_mark_eV": -6.7, "upper_mark_eV": -1.4}, "Tl 6p": {"electrons_per_atom": 1.2, "centre_eV": -4.1, "lower_mark_eV": null, "upper_mark_eV": -1.0}, "As 4s": {"electrons_per_atom": 1.9, "centre_eV": -10.53, "lower_mark_eV": -13.4, "upper_mark_eV": -2.6}, "As 4p": {"electrons_per_atom": 2.9, "centre_eV": -4.08, "lower_mark_eV": -9.2, "upper_mark_eV": -2.2}, "Te 5s": {"electrons_per_atom": 1.8, "centre_eV": -10.96, "lower_mark_eV": -12.9, "upper_mark_eV": -7.1}, "Te 5p": {"electrons_per_atom": 4.2, "centre_eV": -2.47, "lower_mark_eV": -6.2, "upper_mark_eV": -0.7}}, "shares_within_0.3_eV_of_the_valence_band_top_percent": {"Te 5p": 72, "Tl 6s": 13, "As 4s": 6, "As 4p": 4, "Tl 6p": 1, "Te 5s": 1, "the rest": 2}, "shares_within_0.3_eV_of_the_conduction_band_bottom_percent": {"Tl 6p": 56, "As 4p": 27, "Te 5p": 10, "Te 5s": 4, "the rest": 2}, "shares_of_the_highest_filled_state_percent": {"Te 5p": 63, "Tl 6s": 19, "As 4s": 12, "As 4p": 1, "Te 5s": 1, "the rest": 4}, "shares_of_the_lowest_empty_state_percent": {"Tl 6p": 61, "As 4p": 28, "Te 5p": 5, "Te 5s": 4, "the rest": 2}}, "ground_state": {"method": "r²SCAN+rVV10", "program": "our DFT code", "energy_above_hull_meV_per_atom": 23, "magnetic_order": "none"}, "notes_on_the_results": {"notes": ["Part of Tl 6p lies far down, among the s bands, which pull its lower mark down to −11.6 eV, so that isn't given as a value.", "The remaining notes are on the crystal's structure and ground state.", "Another structure of this formula, one built by analogy with a form of TlSbTe₂, in space group R-3m, lies 6 meV per atom below the crystal.", "In r²SCAN+rVV10, a gap as narrow as this crystal's is often half the real one, or less."]}, "run_times": {"this_property": ["Our DFT code, r²SCAN+rVV10 single point with density of states (4 atoms, 8×8×8 k-mesh, 16×16×16 k-mesh for the density of states): 25 s on 16 vCPUs (Intel Xeon)."]}}